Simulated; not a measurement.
{"formula": "AgInS2", "space_group": "Pna2_1", "property": "point defect", "of": {"defect": "S vacancy", "site": ["S", "4a", 0.0892, 0.1285, 0.3786]}, "method": {"name": "HSE06 supercell at one k-point, with the atoms held where r²SCAN left them after a search in PBEsol, and corrected for its size", "program": "VASP 6.6.1, with our DFT code for the band gap and the permittivities, and pydefect 0.10.1 for the correction", "known_error": "Seven anion vacancies' levels were 0.5 eV from measured ones on average."}, "notes": ["Only the nearest neighbours are listed, so longer bonds may be left out.", "The remaining notes are on the crystal's structure and ground state.", "r²SCAN puts Cu's and Ag's filled d levels too high, so such a compound's gap is typically 0.6 to 1.1 eV too narrow, and can close."], "caution": "Some of these results are doubtful; see the notes after them.", "values": {"host_band_gap_eV": 1.6, "stable_charges": [2, 0], "transition_levels": [{"charges": "+2/0", "above_valence_band_eV": 0.62, "below_conduction_band_eV": 0.99}]}, "structure": {"cell": {"a": 7.049, "b": 8.297, "c": 6.744}, "sites": [["Ag", "4a", 0.0883, 0.124, 0], ["In", "4a", 0.0771, 0.6258, -0.0046], ["S", "4a", 0.0719, 0.6217, 0.3637], ["S", "4a", 0.0892, 0.1285, 0.3786]], "relaxed_in": "r²SCAN", "starting_structure": "a measured one from the Crystallography Open Database"}, "ground_state": {"method": "r²SCAN", "program": "our DFT code", "energy_above_hull_meV_per_atom": 0, "magnetic_order": "none"}, "notes_on_the_results": {"notes": ["Charges from +2 to −2 were calculated, in a supercell of 48 atoms whose images lie 9.8 Å apart. There, at one mean-value k-point, away from Γ, VASP relaxed 14 defect structures with PBEsol, and then, with r²SCAN, the best at each charge that the defect held. A relaxation stops, often at its first step in the second functional, once it is predicted to gain under 4 meV more in the first or 8 meV in the second, and that gain is counted. One that runs out of steps may have up to 50 meV left. The size correction (after Kumagai and Oba) uses a static permittivity of 9.1 to 9.7 by axis. Of two sites it is on the one that is lowest at a charge of +2, by 0.24 eV in PBEsol. Its other charges were started only there, and on another site its levels may differ.", "VASP then ran HSE06 on four of the defect's structures and on the perfect cell, with the atoms held. Those are the states that were stable in r²SCAN or might become so, and the hybrid hasn't tested any other charge. The valence-band top is the perfect cell's highest level, moved by r²SCAN's step from its k-point to the true top, and the gap of 1.6 eV is HSE06's by our DFT code.", "As the Fermi level rises through the gap, the defect's charge goes from +2 to 0. (+2/0) lies 0.62 eV above the valence-band top and 0.99 eV below the conduction-band bottom. It takes more than one electron at once (negative U), and there the charge +1 lies at most 0.62 eV higher (as 0 with a free hole). No negative state was found to be stable in the gap.", "Counting from the valence-band top, the study from r²SCAN's energies, in the same gap, has (+2/0) at 0.54 eV.", "At a charge of +2, one In atom nearby moves 1.0 Å away from the site, and then has 3 S at 2.39 to 2.42 Å, while one other In atom moves 0.9 Å away from the site. At a charge of 0, its 2 nearest In (at first 2.48 Å away) move about 0.45 Å inwards, and its 2 nearest Ag (at first 2.56 Å away) move about 0.65 Å outwards.", "Another form of this crystal is 1 meV per atom lower, so this one may be unstable to a distortion that this supercell can't hold."]}, "run_times": {"this_property": ["Our DFT code, r²SCAN single point (16 atoms, 36 k-points): 14 s on 4 vCPUs (AMD EPYC).", "Our DFT code, HSE06 single point (16 atoms, 54 k-points): 3.7 min on 16 vCPUs (AMD EPYC).", "Our DFT code, r²SCAN single point with band energies (16 atoms, 54 k-points, bands at 4 k-points): 22 s on 4 vCPUs (AMD EPYC).", "Our DFT code, r²SCAN DFPT Γ-point phonons, permittivity and Born charges with their ground state (16 atoms, 72 k-points, 294-point k-mesh for the density and further k-points of its own for the field's response): 3.9 min on 16 vCPUs (AMD EPYC).", "pydefect, finite-size charge corrections, 19 runs: 1 to 4 s each on 4 vCPUs, summing to 44 s.", "Its runs, timed or not, include those on the perfect crystal, and the semilocal search for the defect's structures."]}}